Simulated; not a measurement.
{"formula": "Mg2SnS4", "space_group": "Pnma", "property": "point defect", "of": {"defect": "Sn vacancy"}, "method": {"name": "r²SCAN supercell at one k-point, searched from several starting structures in PBEsol, corrected for its size, and set against HSE06's band edges", "program": "VASP 6.6.1, with our DFT code for the band edges and the permittivity, and pydefect 0.10.1 for the correction", "known_error": "This sort of defect wasn't checked systematically, but donors' levels deeper than 0.1 eV were 0.4 eV from measured ones on average, and anion vacancies' 0.6 eV, and localised holes were up to 0.8 eV too deep; formation energies were 0.5 eV off for Schottky and Frenkel pairs, nearly all in halides, and a like calculation of neutral oxygen vacancies was 0.8 eV off."}, "notes": ["Charges from +2 to −4 were calculated, in a supercell of 56 atoms whose images lie 9.8 Å apart. There, at one mean-value k-point, away from Γ, VASP relaxed 53 defect structures with PBEsol, and then, with r²SCAN, the best at each charge that the defect held. A relaxation stops, often at its first step in the second functional, once it is predicted to gain under 4 meV more in the first or 8 meV in the second, and that gain is counted. One that runs out of steps may have up to 50 meV left. The size correction (after Kumagai and Oba) uses a static permittivity of 9.5 to 10.8 by axis.", "At a charge of −2 or above, the vacancy's holes can bond the anions around it in many ways. So further starting structures brought those anions together, or moved one towards the empty site. The most promising new structures, if any, were also relaxed in r²SCAN, and count where it finds them clearly lower. A still lower one isn't ruled out.", "The remaining notes are on the crystal's structure and ground state.", "The gap in r²SCAN is typically 20 to 30% too narrow, by our tests."], "caution": "Some of these results are doubtful; see the notes after them.", "structure": {"cell": {"a": 13.011, "b": 7.541, "c": 6.242}, "sites": [["Mg", "4a", 0, 0, 0], ["Mg", "4c", 0.2306, 0.25, 0.4987], ["Sn", "4c", 0.41, 0.25, 0.9247], ["S", "4c", 0.0752, 0.25, 0.7511], ["S", "4c", 0.4078, 0.25, 0.3036], ["S", "8d", 0.1683, 0.5041, 0.2428]], "relaxed_in": "r²SCAN", "starting_structure": "a calculated one from the Materials Project"}, "values": {"host_band_gap_eV": 3.24, "stable_charges": [2, 0, -2, -3, -4], "further_charges_may_be_stable": true, "transition_levels": [{"charges": "+2/0", "above_valence_band_eV": 1.65, "below_conduction_band_eV": 1.59}, {"charges": "0/-2", "above_valence_band_eV": 2.27, "below_conduction_band_eV": 0.97}, {"charges": "-2/-3", "above_valence_band_eV": null, "below_conduction_band_eV": null}, {"charges": "-3/-4", "above_valence_band_eV": 2.83, "below_conduction_band_eV": 0.41, "kind": "hole localised at the defect"}], "formation_energy_with_fermi_level_at_valence_band_top_eV": {"+2": -0.66, "+1": 1.19, "0": 2.64, "-1": 5.18, "-2": 7.18, "-3": 9.64, "-4": 12.47}, "formation_energy_with_fermi_level_in_mid_gap_eV": 2.58, "growth_for_these_energies": {"favours_the_defect": "most", "chemical_potentials_from_elements_at_0_K_eV": {"Sn": -1.48}, "in_equilibrium_with": ["the phases into which the crystal would decompose, in its place", "elemental S", "solid SnS₂ from the Materials Project"]}, "opposite_growth": {"chemical_potentials_from_elements_at_0_K_eV": {"Sn": -0.48}, "in_equilibrium_with": ["the phases into which the crystal would decompose, in its place", "solid SnS₂ from the Materials Project", "solid Sn₂S₃ from the Materials Project"], "adds_to_formation_energy_eV": 0.99}, "unpaired_electrons": {"+2": 0, "0": 0, "-2": 0, "-3": 1, "-4": 0}, "capture_of_a_carrier": {"charge_before": 1, "captures": "electron", "zero_phonon_line_eV": 1.79, "relaxation_energy_eV": 0.99, "mean_phonon_energy_meV": null, "huang_rhys_factor": null, "classical_barrier_to_nonradiative_capture_eV": null, "emission_peak_if_radiative_eV": 0.8, "emission_width_at_300_K_eV": 0.56}}, "ground_state": {"method": "r²SCAN", "program": "our DFT code", "energy_above_hull_meV_per_atom": 10, "magnetic_order": "none"}, "notes_on_the_results": {"notes": ["Aligned by the mean electrostatic potential, HSE06's valence-band top lies 0.42 eV below r²SCAN's, and its conduction-band bottom 0.14 eV above r²SCAN's, whose gap is 2.69 eV with the supercell's settings. These values leave out spin–orbit coupling, which hardly changes the ground state's gap. Unless it is said below, a deep level stays put while those edges move, so its depth changes by that edge's shift.", "The level (+2/0) takes more than one electron at once (negative U), and there the charge +1 lies 0.20 eV higher. The level (0/−2) takes more than one electron at once (negative U), and there the charge −1 lies 0.27 eV higher. The level (−2/−3) isn't settled, since if the localised hole comes out too deep, it comes out too near the valence band. The crossing (−2/−4) doesn't depend on that, and lies 2.65 eV above the valence-band top. At the level (−3/−4) the hole is localised on a single S (one with 3 Mg neighbours). Its energy is taken from the orbital that it empties, in the distorted cell with that orbital filled, since r²SCAN would spread it out, and moves with the valence-band top from r²SCAN to HSE06.", "At a charge of −4, its 4 nearest S (at first 2.37 to 2.41 Å away) move by up to 0.3 Å outwards and 0.1 Å inwards. At a charge of −2, one S atom nearby moves 1.1 Å towards the site, and then has 1 S at 2.14 Å and 1 Mg at 2.47 Å, while 2 other S atoms move 0.6 to 0.9 Å. At a charge of 0, one S atom nearby moves 2.9 Å, into the empty site, and then has 3 S at 2.16 to 2.58 Å. At a charge of +2, one S atom nearby moves 2.6 Å, into the empty site, and then has 3 S at 2.07 Å. At a charge of −3 the defect has the localised hole. 74% of its orbital is on one S, with 7% on another S nearby. The first S's 3 bonds to Mg, of 2.36 to 2.44 Å, lengthen by 0.12 Å.", "These energies put the crystal 10 meV per atom above its competing phases of other formulas, which is within the functional's error, so it is taken as level with them, which narrows the chemical potentials' range or fixes them.", "At a charge of +1 the defect can capture an electron from the conduction-band bottom, which frees 1.79 eV. The atoms then rearrange, by 21.3 amu^½ Å in mass-weighted distance, and give 0.99 eV to phonons, so the emission peaks at 0.80 eV. Of that relaxation, 0.17 eV is the correction for the cell's size, mostly for the ions' polarisation beyond it. The motion and its forces are only those within the cell. An atom moves by 1.5 Å or more, so that distance is too long if a like site lies nearer. By the forces that set off that motion, the phonons' mean energy is 27 meV, and so the Huang–Rhys factor is 37. That makes the band 0.38 eV wide at half its height in the cold, and 0.56 eV at 300 K. The two states' parabolas cross 0.16 eV up, which is the classical barrier to capture without light. Any error in HSE06's gap passes into these energies. This capture is at the level (+1/0), 1.45 eV above the valence-band top and 1.79 eV below the conduction-band bottom. That isn't among the levels above, since the state at a charge of +1 misses being stable by 0.20 eV where it comes nearest. In that state, with one unpaired electron and 76% of the atoms' spin on two S, one S atom nearby moves 2.3 Å, into the empty site, and then has 2 S at 2.09 Å. One pair of parabolas doesn't describe so long a move, so the phonons' energy, the Huang–Rhys factor and the barrier can't be trusted. The electron is taken from its band's edge, though by this method it first traps itself in this crystal, by 0.33 eV, which would lower the zero-phonon line by as much. In our tests in GaN, this method's emission peaks were 0.15 to 0.9 eV too low.", "With the Fermi level at the conduction-band bottom, Mg on Sn's site and a distant vacancy of Mg together cost 2.7 eV less, so there this vacancy may turn into such a pair.", "These numbers aren't settled, and are only for information. Counted from the valence-band top, the runs put the level (−2/−3) at 2.46 eV.", "With the Fermi level less than 0.33 eV above the valence-band top, or less than 0.12 eV below the conduction-band bottom, its energy is below zero, so it would form until it had pushed the Fermi level back.", "The size correction reaches 3.7 eV, so the energy at a charge of −4 is less sure. By this method, the last electron at a charge of −4 is bound hardly more deeply, if at all, than one that traps itself in the perfect crystal, which gains 0.33 eV with its self-interaction avoided. So it may belong or pass to the host, and that charge may not be stable. The charge −3 is stable by only 0.19 eV, which is within this method's error, so it may not be stable at all. At a charge of 0 and +2 it has in effect become S on Sn's site beside a vacancy of S. No barrier to that change was calculated, so a plain vacancy may persist, with other levels. Only the nearest neighbours are listed, so longer bonds may be left out. HSE06 often makes so wide a gap too narrow, by a few tenths of an eV or, in the widest, by over 2 eV, so levels may lie further from one edge or both than is given, and one just inside the true gap may be missed. The edges' error also passes into the formation energies of charged states, and of those with a shallow or localised carrier."]}, "run_times": {"this_property": ["Our DFT code, r²SCAN single point (28 atoms, 18 k-points): 11 s on 4 vCPUs (AMD EPYC).", "Our DFT code, HSE06 single point (28 atoms, 18 k-points): 98 s on 32 vCPUs (Intel Xeon).", "Our DFT code, r²SCAN single point with band energies (28 atoms, 32 k-points, bands at 4 k-points): 16 s on 4 vCPUs (AMD EPYC).", "Our DFT code, r²SCAN DFPT Γ-point phonons, permittivity and Born charges with their ground state (28 atoms, 24 k-points, further k-points of its own for the field's response): 2.8 min on 16 vCPUs (AMD EPYC).", "pydefect, finite-size charge corrections, 60 runs: 2 to 3 s each on 4 vCPUs, summing to 2.1 min.", "Its runs, timed or not, include those on the perfect crystal, and any on an element, but not those behind its hull of competing phases."]}}